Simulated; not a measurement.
{"formula": "RbAgCu2Cl4", "space_group": "I222", "property": "orbital make-up of the electronic states", "method": {"name": "r²SCAN+rVV10, with Löwdin's projections of the states", "program": "our DFT code", "known_error": "In our tests on 61 crystals, our DFT code and VASP agreed within 0.05 eV on a centre and 1 point on a share nine times in ten, but another choice of orbitals often changes a share by 10 to 60% of itself, and typically moves a centre by 0.1 eV, or by 0.3 for an early metal's d and 0.7 for a metal's p."}, "notes": ["Our DFT code projects the states on free atoms' orbitals, made orthogonal by Löwdin's method, and our own script averages over energy, so counts and shares are approximate.", "A shell's centre is the mean energy of the middle 80% of its filled states, over all its element's atoms, and its marks are the means around their 10% and 90% points. Its count includes its share of the bonds, so a formally empty shell has one too.", "Energies are from the valence-band top, and states are counted down to −12 eV, or −17 for Rb 4p and Cl 3p. A shell may have gaps between its marks, so its centre is a mean and needn't be a level. Weight in a distant band can pull a mark far out, and the centre too.", "The shares of the highest filled and the lowest empty state are means over any states that are degenerate with them. Those within 0.3 eV can differ, since a flatter band nearby can outweigh that state.", "These states are calculated without spin–orbit coupling, which would split Rb 4p.", "The remaining notes are on the crystal's structure and ground state.", "r²SCAN binds monovalent Cu in halides too weakly against divalent Cu and the metal, by 0.3 to 0.5 eV for each Cu atom in our tests against measurement. So it makes the real CuCl, CuBr and CuI unstable, and halides with less Cu too stable.", "r²SCAN+rVV10 puts Cu's and Ag's filled d levels too high, so such a compound's gap is typically 1 to 2 eV too narrow, and can close."], "caution": "Some of these results are doubtful; see the notes after them.", "values": {"filled_shells": {"Rb 4p": {"electrons_per_atom": 6.0, "centre_eV": -10.52, "lower_mark_eV": -10.6, "upper_mark_eV": -10.4}, "Ag 4d": {"electrons_per_atom": 9.9, "centre_eV": -2.86, "lower_mark_eV": -4.6, "upper_mark_eV": -1.8}, "Cu 3d": {"electrons_per_atom": 9.8, "centre_eV": -1.32, "lower_mark_eV": -3.1, "upper_mark_eV": -0.7}, "Cl 3p": {"electrons_per_atom": 5.6, "centre_eV": -4.03, "lower_mark_eV": -5.4, "upper_mark_eV": -1.6}}, "shares_within_0.3_eV_of_the_valence_band_top_percent": {"Cu 3d": 69, "Cl 3p": 21, "Ag 4d": 1, "the rest": 10}, "shares_within_0.3_eV_of_the_conduction_band_bottom_percent": {"Cu 3d": 13, "Cl 3p": 13, "the rest": 74}, "shares_of_the_highest_filled_state_percent": {"Cu 3d": 67, "Cl 3p": 23, "the rest": 9}, "shares_of_the_lowest_empty_state_percent": {"Cu 3d": 14, "Cl 3p": 10, "the rest": 75}}, "structure": {"cell": {"a": 6.64, "b": 7.596, "c": 7.908}, "sites": [["Rb", "2a", 0, 0, 0], ["Ag", "2c", 0, 0, 0.5], ["Cu", "4j", 0, 0.5, 0.1637], ["Cl", "8k", 0.2465, 0.3214, 0.8152]], "relaxed_in": "r²SCAN+rVV10", "starting_structure": "a calculated one from the Alexandria database"}, "ground_state": {"method": "r²SCAN+rVV10", "program": "our DFT code", "energy_above_hull_meV_per_atom": 43, "magnetic_order": "none"}, "notes_on_the_results": {"notes": ["The highest energy at which Rb 4p holds most of the states is −10.43 eV, and the next band begins 4.25 eV above that.", "The rest of the states lies in shells that aren't named, such as most elements' outer s, or in no orbital, as between the atoms. At the conduction-band bottom it is so large that the named shells are a poor description. Most metals' empty p shells aren't projected on, so their neighbours' counts and shares take in part of that weight."]}, "run_times": {"this_property": ["Our DFT code, r²SCAN+rVV10 single point with density of states (8 atoms, 5×5×5 k-mesh, 11×11×11 k-mesh for the density of states): 40 s on 16 vCPUs (Intel Xeon)."]}}